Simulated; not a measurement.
{"step": "Al(CH3)3Cl* → Al(CH3)3* + Cl*", "face": "Al₃Ti(110)", "about": "Part of a network of reactions for the thermal atomic layer deposition of Al3Ti on itself. The slab was cut from the crystal at rev-vdW-DF2's lattice (a = 3.833, c = 8.610 Å), and is 8.1 Å thick, with its lowest 57% of atoms held and Al outermost. In rev-vdW-DF2 it had the lowest surface energy of 23 endings of 9 low-index faces that aren't polar, each in its smallest cell, at chemical potentials midway between those of the film's equilibria with its two neighbouring solids. In rev-vdW-DF2's tests of this slab with Cl, CO and an adatom, a finer k-mesh than the energies' moved an energy of adsorption by up to 0.03 eV (1.9%), a wider cell (where the site was the same) by 0.007 eV (0.5%), and more held layers by 0.07 eV (4.5%), where the percentages are of those energies' mean size.", "method": "Plane-wave PAW DFT in our DFT code. rev-vdW-DF2 made the structures and vibrations, from starts that learned potentials proposed, and r²SCAN+rVV10, optB88-vdW and RPBE are single points on those structures. optB88-vdW is close kin to rev-vdW-DF2, so their agreement shows little, and RPBE has no dispersion, so it binds large fragments too weakly. A star marks what is adsorbed. Each fragment is alone in its cell on a clean face, where a film that grows is crowded and rough. Energies are electronic, with no zero-point energy unless they say so. The slab is Al66Ti18, with its lowest 48 atoms held, in a cell of 1.40 nm² by 27.5 Å, with a dipole correction. Its k-mesh is 2×2 shifted for structures and 3×3 shifted for energies, which are extrapolated from a Gaussian smearing of 0.2 eV. Each energy had a search for lower electronic states. rev-vdW-DF2's also tested for a magnet, and the other methods have spin only where it found one. Wavenumbers are with the slab held still, so by the reduced mass the stretch of a bond to one of its atoms is too low, by up to about half where that atom is much the lighter. Reactants and products are each at their lowest found, and apart, from runs that aren't among those timed here. For a metal complex that any cycle doses, a whole silane, H2, O2, O3 and N2O, that is only among the forms in which it lands from the gas. Atoms count as bonded within 1.22 times the sum of their covalent radii plus 0.1 Å, and hollows of different stacking aren't told apart.", "search": "The learned potential PET-MAD began 18 scans and 40 guesses with the bonds half made, and refined the lowest, which it also tried at 24 other places. Another learned potential climbed from 32 copies of the lowest tops. DFT tried 3 of the lowest paths, and a lower one may exist. Moves between sites and conformers are taken to be faster than the step. One calculator jumped between all these structures, which is the likely cause of any warning on its trajectory's energy.", "known_errors": ["Against 15 barriers of small molecules on Ru, Rh, Ir and NiAl, derived from measurements (three are those of functionals that match molecular beams, one of them RPBE), the mean absolute error was 0.41 eV (46% of the mean size) in rev-vdW-DF2, 0.50 (55%) in r²SCAN+rVV10, 0.35 (39%) in optB88-vdW and 0.16 (18%) in RPBE. On average rev-vdW-DF2 put the 7 from the gas 0.56 eV (77%) too low, the 5 splittings on the surface 0.29 eV (31%) too low and the 3 recombinations 0.28 eV (22%) too high. In rev-vdW-DF2, 29 differences between them of over 0.2 eV (0.87 on average) were 58% off, and 86% had the right sign. So rev-vdW-DF2 missed our pass mark (0.2 eV and 25%, with differences under 50% off and 85% right in sign). RPBE met it. Trends between faces are barely tested. No measured case had a halogen, a precursor or a large ligand, or was on Mo or a silicide.", "In all 26 whole reactions that were checked against tabulated enthalpies (of metal halides, carbonyls and RuO₄), all four methods put the way from the gaseous precursor to the film too far uphill, by a mean 1.6 to 1.9 eV a molecule (47% to 57% of the mean size). Their spread doesn't show this error, and how it's shared among the steps is unknown.", "A random 162 steps were searched again on PET-MAD alone, about three times as hard and from another seed. In rev-vdW-DF2 its top was over 0.1 eV lower (about 14% of a typical barrier) in 24, and that much higher in 11. Only 10 of the lower ones were converged saddles that lead to the products, and those were at most 0.5 eV lower.", "As a test of the program alone, VASP made r²SCAN+rVV10 single points on the same structures for 1099 steps of smaller fragments without spin. Its barriers differed from our DFT code's by a mean 0.004 eV (0.6% of their mean size), and by at most 0.03."], "outcome": "On the lowest proposed path DFT couldn't converge this step's saddle, so the barrier is only an estimate, which may be too high or too low. The top is no stationary point: DFT relaxed it with its reacting coordinates held where PET-MAD's path was highest, and with springs on any other bond within the adsorbate that was about to part. ", "reaction_energy_eV": {"rev-vdW-DF2": -0.26, "r²SCAN+rVV10": -0.37, "optB88-vdW": -0.13, "RPBE": -0.04, "range": "0.33 eV, 165% of their mean size (0.24 eV without RPBE)", "signs": "agree"}, "in_rev-vdW-DF2": {"apart": {"Al(CH3)3Cl*": "C to 1 Al; Cl to 1 Al", "Al(CH3)3*": "Al to 2 Al and 1 Ti; C to 1 Al (×2)", "Cl*": "Cl to 2 Al"}, "at_the_top": {"bonds_to_the_slab_Å": {"Cl14–Al(s)": [2.39, 2.47]}, "own_bonds_Å": {"Al1–C2": 1.97, "Al1–C6": 1.96, "Al1–C10": 1.97}, "bader_charge_e": -0.93, "bader_charges_e": {"Al1": 2.25, "C2": -0.72, "C6": -0.72, "C10": -0.73, "Cl14": -0.88}, "work_function_eV": {"clean": 4.3, "with_it": 4.43}, "largest_move_of_a_slab_atom_Å": 0.07, "wavenumbers_cm-1": "40i 13 31 46 49 54 73 79 98 105 113 164 169 174 213 501 533 556 571 619 630 686 725 732 1155 1166 1184 1388 1390 1394 1397 1402 1407 2898 2901 2923 2960 2963 2985 2986 2991 3013"}}, "run_times": ["a search for a fragment's poses with the learned potential PET-MAD (98 atoms): 762 s on 16 vCPUs (AMD EPYC).", "a search for a step's saddles with the learned potential PET-MAD (98 atoms): 861 s on 16 vCPUs (AMD EPYC).", "rev-vdW-DF2 search for a saddle and its ends in our DFT code, with the learned potential PET-MAD choosing the steps (98 atoms): 1,389 s on 16 vCPUs (AMD EPYC).", "rev-vdW-DF2 relaxation of a slab in our DFT code (84 atoms): 22 s on 16 vCPUs (AMD EPYC).", "rev-vdW-DF2 single point on a slab in our DFT code, with a search for lower electronic states, 3 runs (84 to 98 atoms): 15 to 220 s each on 16 vCPUs (AMD EPYC).", "r²SCAN+rVV10 single point on a slab in our DFT code, with a search for lower electronic states, 2 runs (84 to 98 atoms): 85 to 98 s each on 16 vCPUs (AMD EPYC).", "optB88-vdW single point on a slab in our DFT code, with a search for lower electronic states, 2 runs (84 to 98 atoms): 29 to 101 s each on 16 vCPUs (AMD EPYC, Intel Xeon).", "RPBE single point on a slab in our DFT code, with a search for lower electronic states, 2 runs (84 to 98 atoms): 21 to 88 s each on 16 vCPUs (AMD EPYC, Intel Xeon).", "searches for saddles and their ends with a learned potential, and not DFT (98 atoms): 13 s on one shared H100.", "rev-vdW-DF2 force constants of an adsorbate by finite differences in our DFT code, 3 runs (98 atoms): 279 to 1,091 s each on 16 vCPUs (AMD EPYC, Intel Xeon)."]}